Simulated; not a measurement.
{"step": "CH3C(CH2)CH3* + O* → CH3C(CH2)CH2* + OH*", "face": "Mo(321)", "about": "Part of a network of reactions for the thermal atomic layer deposition of Mo on itself. The slab was cut from the crystal at rev-vdW-DF2's lattice (a = 3.149 Å), and is 8.2 Å thick, with its lowest 45% of atoms held. It has narrow (110) terraces, between close-packed steps. In rev-vdW-DF2's tests of this slab with Cl, CO and an adatom, a finer k-mesh than the energies' moved an energy of adsorption by up to 0.02 eV (0.9%), a wider cell (where the site was the same) by 0.010 eV (0.5%), and more held layers by 0.007 eV (0.4%), where the percentages are of those energies' mean size.", "method": "Plane-wave PAW DFT in our DFT code. rev-vdW-DF2 made the structures and vibrations, from starts that learned potentials proposed, and r²SCAN+rVV10, optB88-vdW and RPBE are single points on those structures. optB88-vdW is close kin to rev-vdW-DF2, so their agreement shows little, and RPBE has no dispersion, so it binds large fragments too weakly. A star marks what is adsorbed. Each fragment is alone in its cell on a clean face, where a film that grows is crowded and rough. Energies are electronic, with no zero-point energy unless they say so. The slab is Mo66, with its lowest 30 atoms held, in a cell of 1.11 nm² by 25 Å, with a dipole correction. Its k-mesh is 2×2 shifted for structures and 3×3 for energies, which are extrapolated from a Gaussian smearing of 0.2 eV. Each energy had a search for lower electronic states. rev-vdW-DF2's also tested for a magnet, and the other methods have spin only where it found one. Wavenumbers are with the slab held still, so by the reduced mass the stretch of a bond to one of its atoms is too low, by up to about half where that atom is much the lighter. Reactants and products are each at their lowest found, and apart, from runs that aren't among those timed here. Atoms count as bonded within 1.22 times the sum of their covalent radii plus 0.1 Å, and hollows of different stacking aren't told apart.", "search": "The learned potential PET-MAD began 18 scans and 40 guesses with the bonds half made, and refined the lowest, which it also tried at 24 other places. Another learned potential climbed from 32 copies of the lowest tops. DFT tried 4 of the lowest paths, and a lower one may exist. Moves between sites and conformers are taken to be faster than the step. One calculator jumped between all these structures, which is the likely cause of any warning on its trajectory's energy.", "known_errors": ["Against 15 barriers of small molecules on Ru, Rh, Ir and NiAl, derived from measurements (three are those of functionals that match molecular beams, one of them RPBE), the mean absolute error was 0.41 eV (46% of the mean size) in rev-vdW-DF2, 0.50 (55%) in r²SCAN+rVV10, 0.35 (39%) in optB88-vdW and 0.16 (18%) in RPBE. On average rev-vdW-DF2 put the 7 from the gas 0.56 eV (77%) too low, the 5 splittings on the surface 0.29 eV (31%) too low and the 3 recombinations 0.28 eV (22%) too high. In rev-vdW-DF2, 29 differences between them of over 0.2 eV (0.87 on average) were 58% off, and 86% had the right sign. So rev-vdW-DF2 missed our pass mark (0.2 eV and 25%, with differences under 50% off and 85% right in sign). RPBE met it. Trends between faces are barely tested. No measured case had a halogen, a precursor or a large ligand, or was on Mo or a silicide.", "A random 162 steps were searched again on PET-MAD alone, about three times as hard and from another seed. In rev-vdW-DF2 its top was over 0.1 eV lower (about 14% of a typical barrier) in 24, and that much higher in 11. Only 10 of the lower ones were converged saddles that lead to the products, and those were at most 0.5 eV lower.", "As a test of the program alone, VASP made r²SCAN+rVV10 single points on the same structures for 1099 steps of smaller fragments without spin. Its barriers differed from our DFT code's by a mean 0.004 eV (0.6% of their mean size), and by at most 0.03."], "outcome": "The top is a saddle that was converged on DFT's forces, with a negative curvature along its mode. DFT relaxations from its two sides gave the structures before and after it. Those could stop at 0.05 eV/Å, so either may be a shelf and no true minimum.", "top_above_the_reactants_eV": {"rev-vdW-DF2": 1.12, "r²SCAN+rVV10": 1.22, "optB88-vdW": 1.23, "RPBE": 1.42, "range": "0.30 eV, 24% of their mean size (0.11 eV without RPBE)"}, "reaction_energy_eV": {"rev-vdW-DF2": -0.13, "r²SCAN+rVV10": -0.19, "optB88-vdW": -0.08, "RPBE": -0.1, "range": "0.11 eV, 88% of their mean size (0.11 eV without RPBE)", "signs": "agree"}, "rates": {"about": "By transition-state theory, at kT/h over the highest in free energy of the top and the two sides, with no tunnelling, diffusion or count of equivalent paths. Where two fragments meet, a constant is per site, and is to be multiplied by both coverages. The adsorbate's atoms vibrate harmonically on a rigid slab, with imaginary modes and those under 50 cm⁻¹ raised to that, which understates the entropy of what is loosely bound.", "°C": [200, 300, 400], "forward": {"rev-vdW-DF2_zero_point_change_to_the_top_eV": -0.17, "rev-vdW-DF2_prefactor_over_the_top_at_300_°C_per_s": "1.4e+12", "log10_rate_constant_per_s": {"rev-vdW-DF2": [2.0, 3.8, 5.1], "r²SCAN+rVV10": [1.0, 2.9, 4.3], "optB88-vdW": [0.9, 2.9, 4.3], "RPBE": [-1.2, 1.2, 2.8], "range": [3.2, 2.6, 2.3], "range_without_RPBE": [1.1, 0.9, 0.8]}}, "backward": {"rev-vdW-DF2_zero_point_change_to_the_top_eV": -0.15, "rev-vdW-DF2_prefactor_over_the_top_at_300_°C_per_s": "1.7e+12", "log10_rate_constant_per_s": {"rev-vdW-DF2": [0.5, 2.6, 4.0], "r²SCAN+rVV10": [-1.1, 1.2, 2.9], "optB88-vdW": [-0.1, 2.1, 3.6], "RPBE": [-2.3, 0.2, 2.0], "range": [2.8, 2.4, 2.0], "range_without_RPBE": [1.6, 1.4, 1.1]}}}, "in_rev-vdW-DF2": {"apart": {"CH3C(CH2)CH3*": "C to 2 Mo; C to 1 Mo", "O*": "O to 3 Mo", "CH3C(CH2)CH2*": "C to 2 Mo (×2); C to 1 Mo", "OH*": "O to 2 Mo"}, "along_the_path": {"before": {"eV_against_the_top_on_the_structures_mesh": -0.95, "parting_C9–H10_Å": 1.1, "forming_H10–O13_Å": 2.44, "bonded": "C to 2 Mo; C to 1 Mo; O to 3 Mo"}, "top": {"eV_against_the_top_on_the_structures_mesh": 0.0, "parting_C9–H10_Å": 1.5, "forming_H10–O13_Å": 1.26, "bonded": "C to 2 Mo; C to 1 Mo (×2); O to 3 Mo"}, "after": {"eV_against_the_top_on_the_structures_mesh": -0.62, "parting_C9–H10_Å": 2.93, "forming_H10–O13_Å": 0.97, "bonded": "C to 2 Mo (×2); C to 1 Mo; O to 3 Mo"}}, "at_the_top": {"bonds_to_the_slab_Å": {"C1–Mo(s)": [2.32, 2.4], "C4–Mo(s)": [2.11], "C9–Mo(s)": [2.37], "O13–Mo(s)": [2.09, 2.15, 2.16]}, "own_bonds_Å": {"C1–C4": 1.48, "C4–C5": 1.51, "C4–C9": 1.49}, "bader_charge_e": -1.55, "bader_charges_e": {"C1": -0.37, "C4": -0.16, "C5": 0.04, "C9": -0.38, "O13": -1.15}, "work_function_eV": {"clean": 4.45, "with_it": 4.07}, "d_band_centre_of_the_bonded_atoms_when_clean_eV": -0.19, "largest_move_of_a_slab_atom_Å": 0.13, "wavenumbers_cm-1": "1470i 82 122 127 185 235 307 318 341 360 381 399 487 543 570 654 744 832 900 945 974 989 1016 1167 1204 1253 1274 1352 1367 1396 1423 1429 2746 2872 2881 2889 2962 2963 2998", "structure_Å": "C1 0.00 0.00 2.00; H2 0.51 0.95 2.23; H3 -1.02 -0.05 2.44; C4 0.76 -1.24 2.24; C5 0.19 -2.35 3.08; H6 -0.89 -2.47 2.89; H7 0.68 -3.31 2.86; H8 0.32 -2.14 4.15; C9 2.23 -1.16 1.99; H10 2.96 -0.37 0.94; H11 2.75 -0.38 2.58; H12 2.75 -2.12 2.24; O13 3.77 0.35 0.30; Mo(s) -1.20 0.74 0.07; Mo(s) 0.76 -1.13 0.13; Mo(s) 2.77 -0.30 -1.50; Mo(s) 5.69 0.23 -0.66; Mo(s) 3.72 2.19 -0.68"}}, "run_times": ["a search for a fragment's poses with the learned potential PET-MAD (78 atoms): 341 s on 16 vCPUs (AMD EPYC).", "a search for a step's saddles with the learned potential PET-MAD (79 atoms): 1,176 s on 16 vCPUs (AMD EPYC).", "rev-vdW-DF2 search for a saddle and its ends in our DFT code, with the learned potential PET-MAD choosing the steps, 2 runs (79 atoms): 685 to 859 s each on 16 vCPUs (AMD EPYC).", "rev-vdW-DF2 relaxation of a slab in our DFT code (66 atoms): 29 s on 16 vCPUs (AMD EPYC).", "rev-vdW-DF2 single point on a slab in our DFT code, with a search for lower electronic states, 3 runs (66 to 79 atoms): 16 to 448 s each on 16 vCPUs (AMD EPYC, Intel Xeon).", "r²SCAN+rVV10 single point on a slab in our DFT code, with a search for lower electronic states, 2 runs (66 to 79 atoms): 117 to 247 s each on 16 vCPUs (AMD EPYC, Intel Xeon).", "optB88-vdW single point on a slab in our DFT code, with a search for lower electronic states, 2 runs (66 to 79 atoms): 36 to 66 s each on 16 vCPUs (AMD EPYC).", "RPBE single point on a slab in our DFT code, with a search for lower electronic states, 2 runs (66 to 79 atoms): 34 to 109 s each on 16 vCPUs (AMD EPYC, Intel Xeon).", "searches for saddles and their ends with a learned potential, and not DFT (79 atoms): 18 s on one shared H100.", "rev-vdW-DF2 force constants of an adsorbate by finite differences in our DFT code, 3 runs (79 atoms): 401 to 615 s each on 16 vCPUs (AMD EPYC, Intel Xeon)."]}